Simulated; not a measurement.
{"formula": "Ag2SbBS4", "space_group": "Pmn2_1", "property": "effective masses", "method": {"name": "r²SCAN without spin–orbit coupling or phonons, as the bare bands' conductivity masses, averaged over each edge's carriers at 300 K", "program": "The DFT code and BoltzTraP2 26.3.1", "known_error": "In our tests against HSE06 with spin–orbit coupling, r²SCAN's mean masses were 8% off for the electrons of 12 semiconductors and 13% off for the holes of nine, which were mostly too light."}, "notes": ["A carrier's mass is the harmonic mean over directions.", "The distance to the next band is the least at one k-point, among the states within 0.1 eV of the edge.", "Spin–orbit coupling on its heavy atoms can change the masses markedly.", "Coordinates of k are in the reciprocal axes of the conventional cell.", "The remaining notes are on the crystal's structure and ground state.", "r²SCAN puts Cu's and Ag's filled d levels too high, so such a compound's gap is typically 0.6 to 1.1 eV too narrow, and can close."], "caution": "Some of these results are doubtful; see the notes after them.", "values": {"electron_mass_mₑ": 0.6, "electron_masses_by_direction_mₑ": {"along c": 0.35, "along a": 0.55, "along b": 3.0}, "electron_density_of_states_mass_mₑ": 1.3, "effective_density_of_conduction_states_at_300_K_per_cm3": 3.6e+19, "conduction_bottom_at": "near k = (0, 0.5, 0.4)", "distance_to_the_next_conduction_band_eV": 0.08, "hole_mass_mₑ": 0.82, "hole_masses_by_direction_mₑ": {"along c": 0.66, "along b": 0.74, "along a": 1.3}, "hole_density_of_states_mass_mₑ": 1.4, "effective_density_of_valence_states_at_300_K_per_cm3": 4.1e+19, "valence_top_at": "zone-boundary point k = (0, 0.5, 0)", "distance_to_the_next_valence_band_eV": 0.02}, "structure": {"cell": {"a": 8.461, "b": 6.434, "c": 6.02}, "sites": [["Ag", "4b", 0.2524, 0.1869, 0], ["Sb", "2a", 0, 0.2893, 0.4675], ["B", "2a", 0, 0.6552, 0.9903], ["S", "2a", 0, 0.371, 0.8803], ["S", "2a", 0, 0.6499, 0.3214], ["S", "4b", 0.1871, 0.8003, 0.9076]], "relaxed_in": "r²SCAN", "starting_structure": "a calculated one from the Alexandria database"}, "ground_state": {"method": "r²SCAN", "program": "dft", "energy_above_hull_meV_per_atom": 58, "magnetic_order": "none"}, "notes_on_the_results": {"notes": ["HSE06 puts the valence top near k = (0.5, 0.5, 0), so the holes' masses may differ from these."]}, "run_times": {"this_property": ["r²SCAN single point with band energies, 6 runs (16 atoms, 36 k-points): from 14 s (bands at 39 k-points) to 37 s (bands at 320 k-points) on 16 vCPUs (AMD EPYC), summing to 3.1 min.", "r²SCAN single point with band energies (16 atoms, 36 k-points, bands at 1 k-point): 16 s on 4 vCPUs (AMD EPYC).", "BoltzTraP2, band interpolation and Boltzmann transport (16 atoms, 6 bands, 724 irreducible k-points): 16 s on 4 vCPUs (AMD EPYC).", "Together these used 51 vCPU-minutes."]}}